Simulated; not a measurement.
{"property": "how strain changes a hop's barrier", "host": "zircon-type ZrSiO4", "formula": "ZrSiO4", "defect": "an interstitial Sb", "symbol": "Sb_i", "method": "Plane-wave PAW DFT, in a supercell of 180 sites with one k-point away from Γ, Gaussian smearing of 0.01 eV and no symmetry, at 0 K and without vibrations, dispersion or spin–orbit coupling. The starts are the lowest form and the highest saddle of the lowest path for long-range travel that a search with elastic bands had found in r²SCAN, without strain and with an older build. r²SCAN relaxed the atoms to 0.005 eV/Å without strain, and to 0.01 at each strain of the series. The saddle, to twice those forces, came from a minimum-mode search that tested its curvature and order once but not its ends, and was mostly followed by relaxations across that mode and our own Newton steps along it. HSE06 and PBEsol each moved the atoms again, without strain. Each method has its own lattice and elastic constants, and its cutoff's middle is 570 eV in r²SCAN, 510 eV in HSE06 and 510 eV in PBEsol. Each relaxed cell was searched for lower electronic states. A strained one starts from the unstrained structure and magnetic order, so another form may come lower under strain. Dipoles come from the stress less the perfect supercell's, averaged over the defect's own symmetry. Charged formation energies have Kumagai and Oba's correction, with r²SCAN's static permittivity and its slope in the strain. Their dipoles take the band edge's own slope, in place of the program's estimated offset. A barrier is a plain difference of energies.", "known_error": "This kind missed its check against measurements. The main methods missed five measured migration volumes, all small, by 93% of their mean size on average. Only one was in a host with a gap, germanium, where r²SCAN has the right sign but over twice the size. No saddle's anisotropy was checked. A migration volume can depend on the supercell's size, mostly in oxides and Ge. In r²SCAN a larger supercell changed 13 of 77 migration volumes by over 10% and 0.5 Å³, with a median of 19% among those. Ten of them were among the 32 in oxides, and two among the five in Ge.", "definitions": "Strain and stress are positive in tension. The conventional cell's a lies along x and its b in the plane of x and y, and tensors are listed as xx, yy, zz, yz, xz and xy. The elastic dipole is minus the formation energy's slope in the strain, with the atoms' chemical potentials fixed. The relaxation volume is that energy's slope in the pressure, where 1 Å³ is 6.24 meV/GPa. It's the crystal's change of volume at a fixed number of sites. An atom's listed neighbours are only its nearest, and may leave out bonds that are over about a tenth longer. A charged defect's values depend on where its electrons go, and have the Fermi level tied to the valence band's top unless they name the conduction band. Where a strain splits either edge, dipoles and slopes take its mean. The barrier is the saddle's energy over the lowest form's, which needn't lie beside it, and leaves out the defect's formation. The migration dipole is the saddle's less the mean over the lowest form's orientations, and a positive migration volume means that pressure raises the barrier. Under biaxial strain the crystal is a film on the named plane with a free face, and under uniaxial stress a bar along the named direction with free sides, both by linear elasticity. Slopes are for the printed orientation under each equivalent plane or direction. The series takes at each sign the one that lowers the energy most, as if the defect could turn, and does so for the form and the saddle separately, so it gives the easiest copy of this hop, which needn't be enough for long-range travel. The barrier's slopes hold only while a strain splits the lowest form's orientations by less than kT.", "notes": ["The search for this path had a higher r²SCAN barrier in a larger supercell, so the barrier here, and any rate from it, probably depends on the cell's size.", "This charge needn't be the stable one at a given Fermi level.", "The series changes the barrier by more than the margin at which the search met another form. No such rival was strained, so at the larger strains this needn't be the barrier to travel.", "Without strain, one such path runs only along one line, or any equivalent one, and the search found none as low that spreads further."], "host_crystal": {"space_group": "I4_1/amd", "a_b_c_Å": {"r²SCAN": [6.623, 6.623, 5.988], "HSE06": [6.616, 6.616, 5.966], "PBEsol": [6.616, 6.616, 5.976]}, "volume_per_atom_Å3": {"r²SCAN": 10.94, "HSE06": 10.88, "PBEsol": 10.9}, "bulk_modulus_GPa": {"r²SCAN": 223, "HSE06": 223, "PBEsol": 217}, "elastic_constants_in_r²SCAN_GPa": {"C11": 417, "C12": 66, "C13": 154, "C33": 480, "C44": 110, "C66": 49}, "band_gap_eV": {"r²SCAN": 5.24, "HSE06": 6.49, "PBEsol": 4.7}, "gap_under_pressure_meV_per_GPa": {"r²SCAN": 27.6, "HSE06": 27.5, "PBEsol": 25.8}}, "lowest_form": {"charge": -1, "net_spin_μB": 0, "structure_in_r²SCAN": {"point_group_within_0.1_Å": "2", "in_words": "One Sb lies between the sites, with 2 O at 2.21 to 2.23 Å, 2 Si at 2.60 Å, 2 Zr at 2.77 Å and 2 Zr at 3.02 to 3.03 Å. One O has 1 Si at 1.64 Å and 1 Sb at 2.21 Å, and lies 0.76 Å from a site of O, which in the perfect crystal has 3 neighbours at a mean 2.01 Å. The host's other largest moves are O by 0.74 Å, O by 0.45 Å, O by 0.44 Å and O by 0.43 Å.", "nearest_atoms_Å": ["O -0.04 -1.10 -0.10", "Sb 0.04 1.10 0.10", "Si -1.49 -0.80 -0.80", "O -0.07 3.33 0.25", "Zr 2.12 -0.58 0.81", "Si -1.50 3.01 0.97", "O -1.64 1.78 2.07", "O -1.64 0.43 -1.89", "O 2.43 1.60 1.34", "Zr 2.11 2.79 -0.63", "Zr -1.31 -0.47 2.30", "Zr -1.31 2.68 -2.11"]}, "Bader_charges_and_volumes_in_r²SCAN": "Sb +0.07 e and 20.2 Å³; O -1.53 e and 12.5 Å³; the perfect host's O -1.52 e and 13.3 Å³; the perfect host's Si +3.32 e and 2.8 Å³; the perfect host's Zr +2.77 e and 9.6 Å³", "elastic_dipole_eV": {"r²SCAN": [29.7, 29.8, 27.2, 13.5, 0.0, 0.0], "HSE06": [29.4, 29.5, 27.6, 14.2, 0.0, 0.0], "PBEsol": [27.1, 28.2, 23.8, 12.0, 0.0, 0.0]}, "relaxation_volume_Å3": {"r²SCAN": 21.0, "HSE06": 20.9, "PBEsol": 19.8}, "relaxation_volume_with_the_Fermi_level_at_the_conduction_band_Å3": {"r²SCAN": 16.6, "HSE06": 16.5, "PBEsol": 15.7}}, "saddle": {"charge": -1, "net_spin_μB": 0, "structure_in_r²SCAN": {"point_group_within_0.1_Å": "2", "in_words": "One Sb lies between the sites, with 2 O at 2.23 to 2.24 Å, 1 Si at 2.58 Å, 1 Zr at 2.60 Å, 1 O at 2.67 Å and 2 Zr at 2.82 to 2.83 Å. The host's other largest moves are O by 0.64 Å, O by 0.63 Å, O by 0.51 Å and O by 0.50 Å.", "nearest_atoms_Å": ["Sb 0.00 0.00 0.00", "O 2.07 -0.61 -0.58", "O -0.61 2.08 0.55", "Si -1.83 -1.82 -0.02", "Zr 1.84 1.84 -0.02", "O -0.71 -2.29 1.16", "O -2.29 -0.70 -1.21", "Zr 1.66 -1.72 1.50", "Zr -1.72 1.64 -1.53"]}, "Bader_charges_and_volumes_in_r²SCAN": "Sb +0.19 e and 19.9 Å³", "elastic_dipole_eV": {"r²SCAN": [35.8, 35.8, 28.4, 0.4, -0.4, 4.7], "HSE06": [37.3, 37.3, 28.6, 0.6, -0.6, 4.7], "PBEsol": [32.0, 32.0, 25.2, 0.3, -0.3, 4.5]}, "relaxation_volume_Å3": {"r²SCAN": 24.6, "HSE06": 25.5, "PBEsol": 22.6}, "relaxation_volume_with_the_Fermi_level_at_the_conduction_band_Å3": {"r²SCAN": 20.2, "HSE06": 21.1, "PBEsol": 18.4}}, "hop": {"largest_moves_between_its_ends": "Sb by (0.3, -0.3, -1.5) Å", "barrier_eV": {"r²SCAN": 0.32, "HSE06": 0.32, "PBEsol": 0.32}, "migration_dipole_eV": {"r²SCAN": [6.0, 6.0, 1.2, 0.4, -0.4, 4.7], "HSE06": [7.8, 7.8, 1.0, 0.6, -0.6, 4.7], "PBEsol": [4.3, 4.3, 1.4, 0.3, -0.3, 4.5]}, "migration_volume_Å3": {"r²SCAN": 3.6, "HSE06": 4.6, "PBEsol": 2.7}, "slopes_of_the_barrier": {"meV_per_%_of_biaxial_strain": {"(0 0 1)": {"r²SCAN": -112, "HSE06": -150, "PBEsol": -78}}, "meV_per_%_of_strain_under_uniaxial_stress": {"[1 0 0], [0 1 0]": {"r²SCAN": -54, "HSE06": -72, "PBEsol": -37}}}, "classical_rates_with_an_assumed_prefactor_of_1e13_per_s": {"at_400_°C": {"log10_of_hops_per_s": {"r²SCAN": 10.6, "HSE06": 10.6, "PBEsol": 10.6}, "factor_at_1_GPa_of_pressure": {"r²SCAN": 0.68, "HSE06": 0.61, "PBEsol": 0.74}, "range_of_the_methods_in_decades": 0.0}}}, "agreement_of_the_methods": "Each of the defect's volumes and slopes has 3 methods. Of the 7 that aren't close to zero, they agree on every sign, and their range is a median 13% of the largest size.", "series_in_r²SCAN": {"hydrostatic_pressure": {"volume_change_%": [-1.5, 0.0, 1.5], "pressure_GPa": [3.48, 0.0, -3.21], "lowest_form": {"mean_distance_from_Sb_to_its_2_nearest_O_Å": [2.217, 2.223, 2.23]}, "saddle": {"mean_distance_from_Sb_to_its_2_nearest_O_Å": [2.24, 2.234, 2.228]}, "barrier_eV": [0.392, 0.323, 0.24]}, "biaxial_strain_on_(0 0 1)": {"strain_%": [-2.0, -1.0, 0.0, 1.0, 2.0], "stress_GPa": [-8.51, -4.05, 0.0, 3.64, 6.89], "volume_change_per_unit_strain": 1.36, "lowest_form": {"mean_distance_from_Sb_to_its_2_nearest_O_Å": [2.199, 2.209, 2.223, 2.239, 2.257]}, "saddle": {"mean_distance_from_Sb_to_its_2_nearest_O_Å": [2.255, 2.242, 2.234, 2.227, 2.224]}, "barrier_eV": [0.518, 0.429, 0.323, 0.198, 0.028]}, "uniaxial_stress_along_[1 0 0]_unless_another_is_named": {"strain_%": [-1.0, 0.0, 1.0], "stress_GPa": [-3.81, 0.0, 3.53], "volume_change_per_unit_strain": 0.65, "lowest_form": {"direction": ["[1 0 0]", null, "[0 1 0]"], "mean_distance_from_Sb_to_its_2_nearest_O_Å": [2.225, 2.223, 2.242]}, "saddle": {"mean_distance_from_Sb_to_its_2_nearest_O_Å": [2.239, 2.234, 2.234]}, "barrier_eV": [0.371, 0.323, 0.262]}}, "run_times": ["r²SCAN relaxation and search for lower states of the perfect supercell, in the DFT code (180 atoms): 416 s on 8 vCPUs (AMD EPYC).", "r²SCAN relaxation and search for lower states, in the DFT code (181 atoms): 659 s on 8 vCPUs (AMD EPYC 9755).", "r²SCAN relaxations and searches for lower states under strain of the perfect supercell, in the DFT code, 4 runs (180 atoms): 612 to 976 s each on 8 vCPUs (AMD EPYC).", "r²SCAN relaxations and searches for lower states under strain, in the DFT code (181 atoms): 6,179 s on 8 vCPUs (AMD EPYC 9755).", "r²SCAN saddle search and search for lower states, in the DFT code (181 atoms): 2,759 s on 8 vCPUs (AMD EPYC 9755).", "r²SCAN saddle searches and searches for lower states under strain, in the DFT code (181 atoms): 6,219 s on 8 vCPUs (AMD EPYC 9755).", "HSE06 relaxation and search for lower states of the perfect supercell, in the DFT code (180 atoms): 40 s on one H100.", "HSE06 relaxation and search for lower states, in the DFT code (181 atoms): 38 s on one H100.", "HSE06 saddle search and search for lower states, in the DFT code (181 atoms): 49 s on one H100.", "PBEsol relaxation and search for lower states of the perfect supercell, in the DFT code (180 atoms): 130 s on 8 vCPUs (AMD EPYC).", "PBEsol relaxation and search for lower states, in the DFT code (181 atoms): 220 s on 8 vCPUs (AMD EPYC 9755).", "PBEsol saddle search and search for lower states, in the DFT code (181 atoms): 138 s on 8 vCPUs (AMD EPYC 9755)."]}